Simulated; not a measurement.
{"formula": "TiF4", "space_group": "Pnma", "property": "point defect", "of": {"defect": "interstitial Cu"}, "method": {"name": "r²SCAN+rVV10 supercell at one k-point, searched from several starting structures in PBEsol, corrected for its size, and set against HSE06's band edges", "program": "VASP 6.6.1, with our DFT code for the band edges and the permittivity, and pydefect 0.10.1 for the correction", "known_error": "Twenty-nine levels of Ti to Cu, nearly all in tetrahedral semiconductors, were 0.2 eV from measured ones on average, but both in gaps of over 3.5 eV were 0.8 too high; formation energies were 0.5 eV off for Schottky and Frenkel pairs, nearly all in halides, and a like calculation of neutral oxygen vacancies was 0.8 eV off."}, "notes": ["Charges from +3 to −1 were calculated, in a supercell of 180 atoms whose images lie 9.4 Å apart. There, at one mean-value k-point, away from Γ, VASP relaxed 16 defect structures with PBEsol, and then, with r²SCAN+rVV10, the best at each charge that the defect held. A relaxation stops, often at its first step in the second functional, once it is predicted to gain under 4 meV more in the first or 8 meV in the second, and that gain is counted. One that runs out of steps may have up to 50 meV left. The size correction (after Kumagai and Oba) uses a static permittivity of 5 to 22 by axis.", "Each charge's spin was chosen at a k-point that splits degenerate levels, and in PBEsol unless another came close there, so a higher one may be the true one. Only its likeliest places were calculated, so a lower one may have been missed. Only the nearest neighbours are listed, so longer bonds may be left out.", "The remaining notes are on the crystal's structure and ground state.", "A real form can lie above another if it is made at high pressure or temperature. DFT can also misrank two forms, as r²SCAN puts rutile above anatase, and hcp Co above bcc.", "The gap of a halide in r²SCAN+rVV10 is typically 25 to 35% too narrow, by our tests."], "caution": "Some of these results are doubtful; see the notes after them.", "structure": {"cell": {"a": 22.131, "b": 3.859, "c": 9.401}, "sites": [["Ti", "4c", 0.0732, 0.25, 0.1434], ["Ti", "4c", 0.0983, 0.25, 0.5522], ["Ti", "4c", 0.2366, 0.25, 0.297], ["F", "4c", 0.0242, 0.25, 0.6169], ["F", "4c", 0.0694, 0.25, 0.3549], ["F", "4c", 0.0895, 0.25, 0.9633], ["F", "4c", 0.1386, 0.25, 0.7114], ["F", "4c", 0.1606, 0.25, 0.1847], ["F", "4c", 0.1769, 0.25, 0.4511], ["F", "4c", 0.2715, 0.25, 0.7992], ["F", "4c", 0.2753, 0.25, 0.1348], ["F", "4c", 0.296, 0.25, 0.4189], ["F", "4c", 0.3997, 0.25, 0.0345], ["F", "4c", 0.4218, 0.25, 0.6605], ["F", "4c", 0.4943, 0.25, 0.365]], "relaxed_in": "r²SCAN+rVV10", "starting_structure": "a calculated one from the Materials Project"}, "values": {"stable_charges": null, "transition_levels": null, "formation_energy_with_fermi_level_at_valence_band_top_eV": null, "formation_energy_with_fermi_level_in_mid_gap_eV": null}, "ground_state": {"method": "r²SCAN+rVV10", "program": "our DFT code", "energy_above_hull_meV_per_atom": 9, "magnetic_order": "none"}, "notes_on_the_results": {"notes": ["The band edges are HSE06's, by our DFT code, 6.5 eV apart. Aligned by the mean electrostatic potential, HSE06's valence-band top lies 1.03 eV below r²SCAN+rVV10's, and its conduction-band bottom 0.65 eV above r²SCAN+rVV10's, whose gap is 4.78 eV with the supercell's settings. Unless it is said below, a deep level stays put while those edges move, so its depth changes by that edge's shift.", "The defect's levels aren't settled, since at a charge of +3 and −1 a run didn't finish or didn't settle.", "The study goes on without counting those runs of the defect, so none of the numbers below is settled. That leaves no calculated state at a charge of +3, though one there may be stable. It may lie far lower, so any formation energy below may be far too high, and any charge beyond those that were calculated is a guess. As the Fermi level rises through the gap, the defect's charge goes from +2 to +1, then 0. (+2/+1) lies 4.19 eV above the valence-band top and 2.27 eV below the conduction-band bottom. (+1/0) lies 5.60 eV above the valence-band top and 0.86 eV below the conduction-band bottom. But one of the defect's orbitals is on the border between those that move with their band edge and those that don't, which leaves its donor level (between 0.21 and 0.86 eV below the conduction-band bottom) unsettled.", "At a charge of +1, it has 6 F at 2.05 to 2.21 Å. At a charge of 0, with one unpaired electron and 61% of the atoms' spin on five Ti and one Cu, it has 6 F at 2.04 to 2.23 Å. At a charge of +2, with one unpaired electron and 80% of the atoms' spin on one Cu, it has 6 F at 1.90 to 2.21 Å.", "Formation energy, not settled: −2.62 eV with the Fermi level in mid-gap (−9.07 eV at the valence-band top and 0.71 eV at the conduction-band bottom), under the conditions of growth that favour the defect most, with a chemical potential, counted from the element at 0 K, of 0.00 eV for Cu, in equilibrium with elemental Cu. Where the energy is below zero, the defect would form until it had moved the Fermi level.", "At a charge of +1 the defect can capture a hole from the valence-band top, which frees 4.19 eV. Its luminescence isn't settled, since its levels aren't, so these numbers are only for information. The atoms then move, by 4.1 amu^½ Å in mass-weighted distance, and give 1.22 eV to phonons, so the emission peaks at 2.97 eV. Of that relaxation, 0.43 eV is the correction for the cell's size, mostly for the ions' polarisation beyond it. The motion and its forces are only those within the cell. By the forces that set off that motion, the phonons' mean energy is 62 meV, and so the Huang–Rhys factor is 20. That makes the band 0.65 eV wide at half its height in the cold, and 0.71 eV at 300 K. The two states' parabolas cross 1.8 eV up, which is the classical barrier to capture without light. Any error in HSE06's gap passes into these energies.", "At a charge of +3 and −1 at least one starting structure didn't settle, or rearranged the whole cell, and is left out. Where Cu has a partly filled d or f shell, its levels are less sure, since r²SCAN misplaces such a shell.", "The remaining notes are on the crystal's structure and ground state.", "The crystal lies 9 meV per atom above another structure of this formula, one from our own calculations in space group P-42_1m."]}, "run_times": {"this_property": ["Our DFT code, r²SCAN single point (60 atoms, 12 k-points): 35 s on 4 vCPUs (AMD EPYC).", "Our DFT code, r²SCAN single point (60 atoms, 48 k-points): 28 s on 16 vCPUs (AMD EPYC).", "Our DFT code, r²SCAN single point with band energies, 3 runs (60 atoms, 12 k-points): from 11 s (bands at 6 k-points) to 40 s (bands at 49 k-points) on 16 vCPUs (AMD EPYC), summing to 65 s.", "Our DFT code, HSE06 single point with band energies (60 atoms, 10 k-points, bands at 1 k-point): 3.5 min on 32 vCPUs (AMD EPYC).", "Our DFT code, r²SCAN single point with band energies (60 atoms, 24 k-points, bands at 4 k-points): 15 s on 16 vCPUs (AMD EPYC).", "Our DFT code, r²SCAN DFPT Γ-point phonons, permittivity and Born charges with their ground state (60 atoms, 12 k-points, further k-points of its own for the field's response): 4.1 min on 16 vCPUs (AMD EPYC).", "pydefect, finite-size charge corrections, 15 runs: 3 to 6 s each on 4 vCPUs, summing to 75 s.", "Its runs, timed or not, include those on the perfect crystal, and any on an element, but not those behind its hull of competing phases."]}}